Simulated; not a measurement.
{"formula": "Sn3GeTe4", "space_group": "R3m", "property": "infrared spectrum", "method": {"name": "r²SCAN+rVV10, from the harmonic vibrations at Γ and the Born charges, with the response to a field in r²SCAN", "program": "dft", "known_error": "In our tests of r²SCAN on 200 measured infrared and Raman lines of 41 crystals, half of the frequencies were within 1.6% and nine in ten within 7%, soft ones worst, but no intensity was compared with a measurement."}, "notes": ["By symmetry, the optical modes are 5A1 + 7E, seen in both Raman and infrared spectra; and 2A2, seen in neither.", "Only a few kinds of bond are examined in naming a mode's motion, so it may also stretch others.", "The lines are at their harmonic, transverse frequencies. Stability away from Γ wasn't calculated. Intensities are areas, averaged over directions and for a mole of the formula as it's written. A relative one has the largest as 100, and is null where symmetry forbids the line. Brackets give the direction of the field that is absorbed. Only the main shares of the kinetic energy are given.", "The remaining notes are on the crystal's structure and ground state.", "The ground state's two gaps alone don't show whether spin–orbit coupling has inverted the bands.", "With spin–orbit coupling a gap in r²SCAN+rVV10 is usually too narrow, unless the bands are inverted, so it needn't be nearer the real one than the gap without."], "caution": "Some of these results are doubtful; see the notes after them.", "values": {"infrared_active_lines": 12, "strongest_line_cm-1": null}, "structure": {"cell": {"a": 8.819, "c": 11.111}, "sites": [["Sn", "9b", 0.1669, 0.8331, 0], ["Ge", "3a", 0, 0, 0.6442], ["Te", "3a", 0, 0, 0.1822], ["Te", "9b", 0.1613, 0.8387, 0.518]], "relaxed_in": "r²SCAN+rVV10", "starting_structure": "an ordered model of a disordered alloy, made by putting other elements into a structure from the Materials Project or the Crystallography Open Database and relaxing it with the learned potential PET-OMat"}, "ground_state": {"method": "r²SCAN+rVV10", "program": "dft", "energy_above_hull_meV_per_atom": 19, "magnetic_order": "none"}, "notes_on_the_results": {"notes": ["In r²SCAN+rVV10 the least direct gap is only 0.24 eV, under our limit of 0.3 eV, below which the response to a field may not be converged. So the spectrum's numbers are only as calculated, and none but the number of lines counts as a value.", "The second strongest line, at 50 cm⁻¹, is 98% as strong as the strongest, so a small error could make them change places.", "The Born charges, as means over directions and each element's atoms, are 6.45 for Sn, 3.37 for Ge and −5.68 for Te. A line's dipole needn't follow from the mean Born charges, since their principal values run from 1.39 to 4.36 for Ge and from −6.61 to −3.65 for Te.", "The highest longitudinal wave lies at 143 cm⁻¹.", "Spin–orbit coupling more than halves the gap in r²SCAN+rVV10, so these values, which leave it out, may be far off.", "The remaining notes are on the crystal's structure and ground state.", "In r²SCAN+rVV10, a gap as narrow as this crystal's is often half the real one, or less."]}, "run_times": {"this_property": ["r²SCAN+rVV10 finite-difference Γ-point phonons with their ground state (8 atoms, 175 k-points): 59 s on 16 vCPUs (AMD EPYC).", "r²SCAN DFPT permittivity and Born charges with their ground state (8 atoms, 175 k-points, 275-point k-mesh for the density and further k-points of its own for the field's response): 3.4 min on 16 vCPUs (AMD EPYC).", "Together these used 70 vCPU-minutes."]}}